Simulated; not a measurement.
{"formula": "In5S8", "space_group": "F-43m", "property": "electric field gradients and quadrupole couplings", "method": {"name": "r²SCAN", "program": "dft", "known_error": "In our tests on 74 crystals, none a known magnet or with a U, 83 quadrupole couplings lay typically 10% from the measured ones, but small ones can be far off, and in four salts with nearly degenerate d orbitals Fe's Mössbauer splittings were mostly 1.6 to 3 times too large."}, "notes": ["The gradients are for atoms at rest. Vzz is the tensor's principal value of largest size. A coupling is the size of eQVzz/h, for the isotope's tabulated quadrupole moment Q (Stone, IAEA, INDC(NDS)-0833, 2021). A site's number counts its element's sites in the structure's order.", "Spin–orbit coupling is left out, which can move the gradients at and beside In. In our tests it moved some heavy elements' by next to nothing, and Bi's in Bi₂Se₃ by over half.", "The gradients are those of the magnetic state, whose order, uneven filling of the orbitals or slight distortion can give a site a gradient or an asymmetry that the structure's symmetry forbids. Where it makes a site's atoms differ, the largest is given. An NQR line leaves out the hyperfine field of that order, which would split it."], "caution": "Some of these results are doubtful; see the notes after them.", "structure": {"cell": {"a": 10.748}, "sites": [["In", "4a", 0, 0, 0], ["In", "16e", 0.3821, 0.3821, 0.3821], ["S", "16e", 0.1341, 0.1341, 0.1341], ["S", "16e", 0.6221, 0.6221, 0.6221]], "relaxed_in": "r²SCAN", "starting_structure": "a calculated one from the Alexandria database"}, "values": {"sites": {"In1": {"Vzz_1e21_V_per_m2": 0.0}, "In2": {"Vzz_1e21_V_per_m2": 0.42, "asymmetry": 0.0, "Vzz_axis": "along ⟨111⟩", "isotope": "115In", "quadrupole_coupling_size_MHz": 7.91, "highest_NQR_line_MHz": 1.32}, "S1": {"Vzz_1e21_V_per_m2": 7.45, "asymmetry": 0.0, "isotope": "33S", "quadrupole_coupling_size_MHz": 12.5, "highest_NQR_line_MHz": 6.25}, "S2": {"Vzz_1e21_V_per_m2": 0.8, "asymmetry": 0.0, "isotope": "33S", "quadrupole_coupling_size_MHz": 1.35, "highest_NQR_line_MHz": 0.673}}}, "ground_state": {"method": "r²SCAN", "program": "dft", "energy_above_hull_meV_per_atom": 94, "magnetic_order": "ferromagnetic"}, "notes_on_the_results": {"notes": ["By Löwdin's projections, In2's p orbital along the axis of Vzz holds 0.51 electrons, and the two across it 0.52 each on average. These counts move charge from anions to cations, so they compare only between sites with like neighbours, and to about 0.03 electron. In our tests an imbalance of under 0.2 electron followed the gradient poorly.", "At S1 and S2, a coarser mesh of k-points may change the gradient by up to a quarter, or by 0.04 × 10²¹ V/m² where it is small.", "The remaining notes are on the crystal's structure and ground state.", "DFT often gives a metal weak moments that the real one lacks, so this one's may not be real."]}, "run_times": {"this_property": ["r²SCAN single point with electric field gradients (13 atoms, 9×9×9 k-mesh, spin-polarised): 28 s on 16 vCPUs (AMD EPYC).", "r²SCAN single point with electric field gradients (13 atoms, 7×7×7 k-mesh, spin-polarised): 46 s on 4 vCPUs (AMD EPYC).", "r²SCAN single point (13 atoms, 7×7×7 k-mesh, spin-polarised): 51 s on 4 vCPUs (AMD EPYC).", "Together these used 14 vCPU-minutes."]}}